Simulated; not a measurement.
{"formula": "Ba2ScAlTe5", "space_group": "Cmc2_1", "property": "band gap under pressure", "method": {"name": "r²SCAN+rVV10, from cells of slightly less and more volume with the shape and atoms relaxed, at 0 K", "program": "dft", "known_error": "In our tests of r²SCAN on nine mostly stiff crystals without moments, the gap's dE/d ln V was on average 1.0 eV from the measured one and its dE/dP 7 meV per GPa, though a soft crystal's error per GPa can be many times that."}, "notes": ["The slopes leave out spin–orbit coupling, which can change them.", "The remaining notes are on the crystal's structure and ground state.", "The gap in r²SCAN+rVV10 is typically 20 to 30% too narrow, by our tests.", "With spin–orbit coupling a gap in r²SCAN+rVV10 is usually too narrow, so it needn't be nearer the real one than the gap without."], "structure": {"cell": {"a": 4.408, "b": 19.972, "c": 14.038}, "sites": [["Ba", "4a", 0, 0.1219, 0], ["Ba", "4a", 0, 0.1288, 0.3675], ["Sc", "4a", 0, 0.2065, 0.6626], ["Al", "4a", 0, 0.4367, 0.2573], ["Te", "4a", 0, 0.0496, 0.6493], ["Te", "4a", 0, 0.2952, 0.0271], ["Te", "4a", 0, 0.3093, 0.3109], ["Te", "4a", 0, 0.3479, 0.6819], ["Te", "4a", 0, 0.5004, 0.4161]], "relaxed_in": "r²SCAN+rVV10", "starting_structure": "a calculated one from the Alexandria database"}, "values": {"gap_slope_with_pressure_meV_per_GPa": -96.7, "gap_slope_with_log_volume_eV": 3.17, "least_direct_gap_slope_with_log_volume_eV": 2.56, "hydrostatic_bulk_modulus_GPa": 32.8}, "ground_state": {"method": "r²SCAN+rVV10", "program": "dft", "energy_above_hull_meV_per_atom": 7, "band_gap_eV": 1.23, "band_gap_with_spin_orbit_eV": 0.99, "magnetic_order": "none"}, "notes_on_the_results": {"notes": ["With 2% less and more volume (steps of 0.02 in ln V), and the shape and atoms relaxed, the pressure changes by +0.69 and −0.62 GPa, which is a bulk modulus of 32.8 GPa. Each 1% of volume changes a by 0.21%, b by 0.48% and c by 0.32%.", "The r²SCAN+rVV10 gap changes by −66 meV when squeezed and by +61 meV when stretched, so dE/d ln V is 3.17 eV and dE/dP is −96.7 meV per GPa.", "The least direct gap changes by −53 meV when squeezed and by +50 meV when stretched, so its dE/d ln V is 2.56 eV and its dE/dP is −78.0 meV per GPa."]}, "run_times": {"this_property": ["r²SCAN+rVV10 relaxation in a fixed cell, 8 runs (18 atoms, 80 k-points): from 47 s to 2.6 min (both of those: 5 steps) on 16 vCPUs, summing to 12 min.", "r²SCAN+rVV10 single point with band energies, 3 runs (18 atoms, 20 k-points, bands at 21 k-points): 11 to 31 s each on 16 vCPUs, summing to 56 s.", "Together these used 3.4 vCPU-hours."]}}